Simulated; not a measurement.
{"formula": "Ba3MgTa2O9", "space_group": "P-3m1", "property": "the electronic and static permittivities, Born charges and optical vibrations at Γ", "method": {"name": "the dielectric response, starting from the crystal as relaxed in PBE0", "program": "our DFT code", "run_in": "PBE0", "by_quantity": ["birefringence: PBE0, of the electrons alone, at long wavelengths; in size", "refractive index: PBE0, of the electrons alone, at long wavelengths"], "in_general": "Perturbation theory gives the electronic permittivity and, except in most magnets, the Born charges. Where it can't take the ground state's functional, another stands in. Harmonic vibrations give the ions' part. Against measurements, r²SCAN's electronic permittivity was typically 5% off (HSE06's 2%), at worst 31% high or 66% low, and the top frequency 3%. Across 120 crystals, r²SCAN's static permittivity was typically 4% off below 20, and 21% above. Our DFT code gives the electrons' response and force constants. A repeat uses VASP. Our own scripts take slopes where runs give only forces or Berry phases, impose symmetry and sum rules, find the modes, and apply Gonze and Lee's formulas.", "caveats": ["Our DFT code calculated the response to a field and the vibrations at Γ by perturbation theory in PBE0, for the relaxed crystal. The force constants come from a coarser k-mesh than usual, and are corrected by the change that r²SCAN shows between the two. The field's k-mesh was a little too coarse. So the response is corrected by two thirds of the change that r²SCAN shows from that mesh to a converged one, since HSE06's electronic permittivity changed by about that share in our tests."]}, "values": {"electronic_permittivity": 4.04, "static_permittivity": 28.7, "refractive_index": 2.011, "birefringence": 0.021, "lowest_optical_vibration_at_Γ_in_cm⁻¹": 97, "highest_vibration_at_Γ_without_the_longitudinal_shift_in_cm⁻¹": 828, "highest_vibration_at_Γ_with_the_longitudinal_shift_in_cm⁻¹": 829}, "structure": {"cell": {"a": 5.773, "c": 7.095}, "sites": [["Ba", "1a", 0, 0, 0], ["Ba", "2d", "1/3", "2/3", 0.3365], ["Mg", "1b", 0, 0, 0.5], ["Ta", "2d", "1/3", "2/3", 0.8232], ["O", "3e", 0.5, 0, 0], ["O", "6i", 0.1722, 0.8278, 0.6757]], "relaxed_in": "PBE0", "starting_structure": "a measured one from the Crystallography Open Database"}, "notes_on_the_results": {"notes": ["Our DFT code calculated the response to a field and the vibrations at Γ by perturbation theory in PBE0, for the relaxed crystal. The force constants come from a coarser k-mesh than usual, and are corrected by the change that r²SCAN shows between the two. The field's k-mesh was a little too coarse. So the response is corrected by two thirds of the change that r²SCAN shows from that mesh to a converged one, since HSE06's electronic permittivity changed by about that share in our tests. Uncorrected, its mean is 4.02.", "Electronic permittivity ε∞, with the ions held: 4.07 in the plane of a and b and 3.99 along c, with a mean of 4.04. Well below the gap and above the vibrations, the mean gives a refractive index of 2.011, and the birefringence is 0.021, with the lower index for a field along c.", "Born charges in e, as means over directions: Ba1 +2.73 (principal values +2.19, +3.00 and +3.00), Ba2 +2.77, Mg +2.73, Ta +6.29, O1 −2.84 (principal values −4.83, −1.88 and −1.82), O2 −2.51 (principal values −3.55, −2.00 and −1.99).", "Static permittivity, with the ions free and the cell held: 31.2 in the plane of a and b and 23.7 along c, with a mean of 28.7. Of the 24.7 that the ions add to the mean, 11.2 comes from the vibration at 213 cm⁻¹ (kinetic energy 73% O and 25% Ta), 4.62 from that at 130 cm⁻¹ (62% Ba, 20% Ta and 16% O) and 3.59 from that at 269 cm⁻¹ (58% O, 24% Mg and 17% Ta). The lowest vibration that adds 0.1 or more is at 97 cm⁻¹ (92% Ba), and adds 0.10. The polar vibrations' mean frequency, weighted by what each adds and taken over inverse squares, is 177 cm⁻¹.", "Optical vibrations at Γ, without the longitudinal shift, run from 97 to 828 cm⁻¹, and number 42. The lowest one's kinetic energy is 92% Ba, and the highest one's 100% O. With the field that a long polar wave brings, the highest frequency in any direction is 829 cm⁻¹."]}, "run_times": {"this_calculation": ["Our DFT code, PBE0 DFPT Γ-point phonons with their ground state (15 atoms, 18 k-points): 5.9 min on 16 vCPUs (AMD EPYC).", "Our DFT code, r²SCAN DFPT Γ-point phonons with their ground state (15 atoms, 18 k-points): 4.5 min on 4 vCPUs (AMD EPYC).", "Our DFT code, r²SCAN DFPT Γ-point phonons with their ground state (15 atoms, 4×4×4 k-mesh): 1.9 min on 16 vCPUs (AMD EPYC).", "Our DFT code, PBE0 single point (15 atoms, 18 k-points): 19 s on 16 vCPUs (AMD EPYC).", "Our DFT code, PBE0 DFPT permittivity and Born charges with their ground state (15 atoms, 18 k-points): 1.9 min on 16 vCPUs (AMD EPYC).", "Our DFT code, r²SCAN DFPT permittivity and Born charges with their ground state (15 atoms, 18 k-points): 54 s on 4 vCPUs (Intel Xeon).", "Our DFT code, r²SCAN DFPT permittivity and Born charges with their ground state (15 atoms, 4×4×4 k-mesh, 4×4×4 k-mesh for the field's response in a reduced basis): 80 s on 16 vCPUs (Intel Xeon).", "Together these used 3.4 vCPU-hours."]}}